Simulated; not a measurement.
{"film": "amorphous Ga–Zn oxide (Ga:Zn = 1:1)", "defect": "an oxygen vacancy", "method": "Plane-wave PAW DFT in VASP 6.6.1, with the potentials In_d, Ga_d_GW, Zn, O and H, at 450 eV, in a periodic amorphous cell of about 72 metal atoms, made self-consistent at the one k-point (¼, ¼, ¼). Each run begins with a rough one in PBEsol, which in a charged cell gives a BRMIX warning, as it starts from neutral atoms. Every run is a single point at a structure that r²SCAN relaxed in our DFT code, in a cell that a learned potential had quenched. A defect's structure is a minimum from a search about one site. It needn't be the lowest there, nor its charge the stable one. The cell has one defect for about 100 O, and a uniform background cancels any charge. Its O are matched to the perfect film's by the least movement, which also names any vacant site, and a distance from the defect is from the nearest of that site and its H. r²SCAN and LAK are meta-GGAs, and HSE06 is a screened hybrid. A quadrupole coupling, as NMR sees it, is C_Q = eQV_zz/h, where V_zz is the largest principal value in size of the electric field gradient at the nucleus, with the atoms at rest and no spin. η is that tensor's asymmetry, from 0 to 1, and near 1 the sign of C_Q means little. Q is 2.85783 for ²H, −25.58 for ¹⁷O, 772 for ¹¹⁵In, 107 for ⁷¹Ga and 122 for ⁶⁷Zn, in mb (Pyykkö, Mol. Phys. 116, 1328, 2018), the last good to 8%. The cores are frozen, so their polarisation is left out. The atoms described are any H, any hydroxyl's O, the nearest metal to any H on metal and, where electrons are trapped, the nearby metal or pair of metals whose spheres gain most s electrons in r²SCAN. Beside an H, those must also match the metals that hold the electrons in our DFT code. If that leaves no O or no metal, the most changed one is added, which is that within 4 Å whose 1s level the defect moves most, up or down. In, Ga and Zn count as bonded to O within 2.65, 2.35 and 2.5 Å, and to H within 2.45, 2.2 and 2.25, and H to O within 1.3.", "film's_making": "The film is modelled by 8 cubic, periodic and stoichiometric cells of 162 atoms, with no surface and no hydrogen of their own. A learned potential cooled each from a melt, at 10 K/ps from 1,900 to 700 K, at no pressure. r²SCAN relaxed the cells to zero pressure, though a cube keeps a shear stress of about 1 GPa, and aged them: it put a vacancy (neutral, and +2) or a proton at each O, or a hydride beside each metal atom, relaxed, undid that and relaxed again, and kept any form that was over 0.04 eV lower with no O–O or metal–metal bond. A wider search can still find lower ones. A sputtered or ALD film isn't made so, and its structure may differ.", "known_errors": "Against PySCF's r²SCAN with all electrons in 11 small molecules, the gradients at In, Ga and Zn were on average 10 to 12% too small with the usual potentials, and 2 to 4% with semicore ones, which free the next s and p shells. With either they were about 4% too small at O, and 3% too large at H. In four cells of amorphous InGaZnO₄, semicore potentials raised In's by 10%, Ga's by 9% and Zn's by 4%. No value here is corrected for that. In five defects' cells with the usual potentials, a cutoff of 600 eV or four k-points moved an element's in r²SCAN by under 1% on average. No larger cell was tried, and no second code has repeated a film.", "lab_check": "Against seven measured couplings of Zn, Ga and O in crystalline oxides and hydroxides, r²SCAN's median miss was 20%, which misses our bar of 15%, LAK's 20% and HSE06's 18%. r²SCAN's were 20 to 26% too small at three Ga, 43% at the one Zn, and up to 17% too large at three O. With semicore potentials, which we tried afterwards, its median miss was 18%. We found none at In or H, or in a film.", "series": "Quadrupole couplings: oxygen vacancies in amorphous Ga–Zn oxide (Ga:Zn = 1:1)", "cell": {"name": "cell 3, site 128", "atoms_with_no_defect": "Ga36 Zn36 O90", "side_Å": 12.71, "film's_density_g/cm³": 5.17}, "charge": "+2", "metals_about_the_vacant_site_in_the_perfect_film": "Ga2Zn", "atoms_within_4_Å_of_the_defect_or_described_below,_by_their_numbers_in_this_cell,_xyz_in_Å": "the vacant site: 0.00 0.00 0.00; O 124: 1.12 -0.07 1.21; Zn 52: 0.12 -1.71 0.63; Ga 4: 0.38 1.63 1.08; O 112: 0.18 -1.97 -1.29; O 101: -1.94 0.37 -1.39; Ga 33: -0.69 -0.70 -2.22; O 131: 1.25 2.12 -0.55; O 103: -1.57 -2.05 1.34; Ga 3: 2.80 -0.69 0.74; O 128: -1.21 2.66 0.81; O 118: -0.78 0.91 2.91; Zn 66: -2.14 2.21 -0.84; Ga 26: 0.89 2.00 -2.34; O 152: 0.40 0.45 -3.22; O 94: 2.16 -2.48 0.45; O 98: 3.25 -0.08 -0.93; Zn 54: -1.71 -0.85 2.81; O 75: 1.26 3.16 1.77; Ga 27: 1.71 -3.16 -1.41; O 135: -0.75 2.96 -2.43", "nuclei": [{"nucleus": "¹⁷O of atom 124", "is": "the most changed O within 4 Å", "neighbours_(and_how_many_O_each_metal_has)": "Ga at 1.85 Å (4 O), Ga at 1.86 Å (5 O), Zn at 2.00 Å (4 O)", "from_the_defect_Å": 1.65, "in_the_perfect_film": "Ga at 1.81 Å (4 O), Ga at 1.92 Å (5 O), Zn at 1.94 Å (4 O)", "moved_from_there_Å": 1.18, "in_the_perfect_film_in_r²SCAN": {"C_Q_MHz": -4.5, "η": 0.87}, "C_Q_MHz": {"r²SCAN": 5.99, "LAK": 5.65, "HSE06": 6.15}, "η": {"r²SCAN": 0.58, "LAK": 0.58, "HSE06": 0.61}}, {"nucleus": "⁷¹Ga of atom 4", "is": "the most changed metal within 4 Å", "neighbours": "O at 1.86, 1.89, 1.91, 1.91 and 2.28 Å; nearest metal Zn at 2.99 Å", "from_the_defect_Å": 2.0, "in_the_perfect_film": "O at 1.84, 1.90, 1.92, 1.97 and 2.07 Å; nearest metal Zn at 2.95 Å", "moved_from_there_Å": 0.26, "in_the_perfect_film_in_r²SCAN": {"C_Q_MHz": 16.6, "η": 0.43}, "C_Q_MHz": {"r²SCAN": -20.8, "LAK": -21.0, "HSE06": -21.7}, "η": {"r²SCAN": 0.32, "LAK": 0.31, "HSE06": 0.32}}], "other_atoms_within_4_Å": {"columns": "the atom (and its neighbours), its distance from the defect in Å, C_Q in MHz in the perfect film in r²SCAN, the same here in r²SCAN, LAK and HSE06, and η here in r²SCAN", "rows": ["Zn 52 (4 O) 1.83 -22.5 33.5 34.0 34.1 0.45", "O 112 (Ga2Zn) 2.36 -4.92 5.24 4.86 5.44 0.93", "O 101 (GaZn2) 2.42 4.93 5.07 4.77 5.22 0.75", "Ga 33 (4 O) 2.42 -20.2 22.7 22.8 23.6 0.92", "O 131 (Ga3Zn) 2.52 -3.02 4.26 4.07 4.38 0.52", "O 103 (GaZn2) 2.91 6.11 5.96 5.48 6.12 0.64", "Ga 3 (4 O) 2.98 -13.8 16.8 16.9 17.5 0.76", "O 128 (GaZn3) 3.03 2.98 3.84 3.66 3.94 0.61", "O 118 (Ga2Zn2, was GaZn2) 3.14 3.50 2.43 2.35 2.51 0.80", "Zn 66 (4 O, was 3 O) 3.19 48.8 22.6 23.2 23.1 0.63", "Ga 26 (4 O) 3.20 21.0 22.4 22.4 23.1 0.51", "O 152 (Ga2Zn) 3.27 5.98 6.09 5.71 6.28 0.32", "O 94 (Ga3Zn) 3.32 2.67 2.88 2.68 3.03 0.54", "O 98 (Ga2Zn) 3.38 5.79 5.74 5.37 5.93 0.29", "Zn 54 (4 O) 3.40 26.8 22.8 23.2 23.2 0.52", "O 75 (Ga3Zn) 3.84 -3.04 2.41 2.31 2.51 0.92", "Ga 27 (5 O) 3.86 31.0 17.8 17.8 18.3 0.27", "O 135 (Ga2Zn2, was Ga2Zn) 3.90 4.00 2.46 2.33 2.60 0.68"]}, "run_times": ["r²SCAN ground state, with core levels and field gradients, in VASP, 2 runs (161 to 162 atoms): 385 to 709 s each on 16 vCPUs (Intel Xeon).", "LAK ground state, with core levels and field gradients, in VASP (161 atoms): 562 s on 16 vCPUs (Intel Xeon).", "HSE06 ground state, with core levels and field gradients, in VASP (161 atoms): 4,340 s on 16 vCPUs (AMD EPYC)."]}